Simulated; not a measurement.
{"formula": "Y2NbRu5Si2", "space_group": "P4/mbm", "property": "plasma frequency and Fermi velocity", "method": {"name": "r²SCAN", "program": "The DFT code and BoltzTraP2 26.3.1", "known_error": "In our tests on 28 metals, its plasma frequencies missed the measured ones by 13% in the median and were mostly too high, most of all in the magnets Fe and FeSn, at 1.7 and 2.6 times the measured."}, "notes": ["BoltzTraP2 interpolated the bands from 190 irreducible k-points. The sums over the Fermi surface are at 300 K, without spin–orbit coupling. The plasma frequency is Drude's, unscreened. All electrons are taken to have one mean free path λ, which isn't calculated. Correlations that make electrons heavier are left out."], "values": {"plasma_frequency_eV": 2.66, "rms_fermi_velocity_1e5_m_per_s": 3.86, "resistivity_times_mean_free_path_1e-16_ohm_m2": 29.0, "lowest_plasma_frequency_eV": 2.3, "highest_plasma_frequency_eV": 3.27, "resistivity_times_mean_free_path_along_best_axis_1e-16_ohm_m2": 18.2, "resistivity_times_mean_free_path_along_worst_axis_1e-16_ohm_m2": 41.4}, "structure": {"cell": {"a": 10.021, "c": 3.218}, "sites": [["Y", "4g", 0.1734, 0.6734, 0], ["Nb", "2a", 0, 0, 0], ["Ru", "2c", 0, 0.5, 0.5], ["Ru", "8j", 0.0679, 0.2084, 0.5], ["Si", "4g", 0.3742, 0.8742, 0]], "relaxed_in": "r²SCAN", "starting_structure": "a calculated one from the Alexandria database"}, "ground_state": {"method": "r²SCAN", "program": "dft", "energy_above_hull_meV_per_atom": 0, "magnetic_order": "none"}, "notes_on_the_results": {"notes": ["The plasma frequency is 2.30 eV in the ab plane and 3.27 along c, with a root mean square of 2.66. On their own k-mesh, these sums have 0.29 states per eV and atom at the Fermi level.", "The resistivity times λ is 41.4 × 10⁻¹⁶ Ω m² in the ab plane and 18.2 along c, with a harmonic mean of 29.0."]}, "run_times": {"this_property": ["r²SCAN single point with band energies, 5 runs (20 atoms, 144 k-points): from 13 s (bands at 36 k-points) to 65 s (bands at 320 k-points) on 16 vCPUs (Intel Xeon), summing to 2.9 min.", "BoltzTraP2, band interpolation and Boltzmann transport, 3 runs (20 atoms): from 2 s (9 bands, 36 irreducible k-points) to 3 s (10 bands, 190 irreducible k-points) on 4 vCPUs (AMD EPYC), summing to 8 s.", "Together these used 47 vCPU-minutes."]}}